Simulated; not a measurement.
{"formula": "LaBiCu2O2S2", "space_group": "P4mm", "property": "point defect", "of": {"defect": "Bi vacancy"}, "method": {"name": "HSE06 supercell at one k-point, with the atoms held where r²SCAN left them after a search in PBEsol, and corrected for its size", "program": "VASP 6.6.1, with our DFT code for the band gap and the permittivities, and pydefect 0.10.1 for the correction"}, "notes": ["Charges from +1 to −3 were calculated, in a supercell of 64 atoms whose images lie 11.1 Å apart. There, at one mean-value k-point, away from Γ, VASP relaxed 18 defect structures with PBEsol, and then, with r²SCAN, the best at each charge that the defect held. A relaxation stops, often at its first step in the second functional, once it is predicted to gain under 4 meV more in the first or 8 meV in the second, and that gain is counted. One that runs out of steps may have up to 50 meV left. The size correction (after Kumagai and Oba) uses a static permittivity of 22 to 44 by axis.", "At a charge of −1 or above, the vacancy's holes can bond the anions around it in many ways. So further starting structures brought those anions together, or moved one towards the empty site. The most promising new structures, if any, were also relaxed in r²SCAN, and count where it finds them clearly lower. A still lower one isn't ruled out.", "The remaining notes are on the crystal's structure and ground state.", "r²SCAN binds monovalent Cu in oxides too weakly against divalent Cu and the metal, by about 0.1 eV for each Cu atom in our test against measurement. So it makes Cu₂O unstable against CuO and Cu, though the real one is stable.", "The ground state's two gaps alone don't show whether spin–orbit coupling has inverted the bands.", "r²SCAN puts Cu's and Ag's filled d levels too high, so such a compound's gap is typically 0.6 to 1.1 eV too narrow, and can close.", "With spin–orbit coupling a gap in r²SCAN is usually too narrow, unless the bands are inverted, so it needn't be nearer the real one than the gap without."], "caution": "Some of these results are doubtful; see the notes after them.", "values": {"host_band_gap_eV": 1.42, "stable_charges": null, "transition_levels": [{"charges": "0/-1", "above_valence_band_eV": null, "below_conduction_band_eV": null}, {"charges": "-1/-2", "above_valence_band_eV": null, "below_conduction_band_eV": null}, {"charges": "-2/-3", "above_valence_band_eV": null, "below_conduction_band_eV": null}]}, "structure": {"cell": {"a": 3.924, "c": 8.579}, "sites": [["La", "1a", 0, 0, 0], ["Bi", "1b", 0.5, 0.5, 0.2965], ["Cu", "2c", 0.5, 0, 0.6567], ["O", "2c", 0.5, 0, 0.1614], ["S", "1a", 0, 0, 0.5071], ["S", "1b", 0.5, 0.5, 0.8286]], "relaxed_in": "r²SCAN", "starting_structure": "a calculated one from the Open Quantum Materials Database"}, "ground_state": {"method": "r²SCAN", "program": "our DFT code", "energy_above_hull_meV_per_atom": 2, "magnetic_order": "none"}, "notes_on_the_results": {"notes": ["VASP then ran HSE06 on two of the defect's structures and on the perfect cell, with the atoms held. Those are the states that were stable in r²SCAN or might become so, and the hybrid hasn't tested any other charge. The valence-band top is the perfect cell's highest level, moved by r²SCAN's step from its k-point to the true top, and the gap of 1.4 eV is HSE06's by our DFT code. These values leave out spin–orbit coupling, which narrows the ground state's gap by 0.22 eV.", "As the Fermi level rises through the gap, the defect's charge seems to go from 0 to −1, then −2, then −3. (0/−1) isn't settled: at a charge of 0, a further hole may well be held like the one before it, but this method can't show by how much. (−1/−2) isn't settled: at a charge of −1, a further hole may well be held like the one before it, but this method can't show by how much. (−2/−3) isn't settled: at a charge of −2, no state was found that holds its hole, but with a calculated band mass of 2.1 free-electron masses that would be bound too tightly for a hydrogen-like model. It isn't known whether the defect can turn positive.", "Counting from the valence-band top, the study from r²SCAN's energies, in the same gap, has (0/−1) not settled; (−1/−2) not settled; (−2/−3) not settled. Not all of that study's levels are settled.", "At a charge of −3, its 4 nearest O (at first 2.28 Å away) move about 0.25 Å outwards.", "In HSE06 some of the charge is in a band at a charge of −2, so that state is left out.", "These further numbers aren't settled. A state at a charge of −2 isn't counted, since some of the charge is in a band. If it is counted, then by HSE06's own states, at −2 and −3, (−2/−3) lies 0.21 eV above the valence-band top. The energy of so spread a hole depends on the cell. At its one k-point, the perfect crystal's highest filled level lies 0.06 eV below the valence-band top, and the hole gains up to 0.12 eV by exchange with itself."], "on_the_method": {"known_error": "This sort of defect wasn't checked systematically, but donors' levels deeper than 0.1 eV were 0.3 eV from measured ones on average, and anion vacancies' 0.5 eV."}}, "run_times": {"this_property": ["Our DFT code, r²SCAN single point, 2 runs (8 atoms): 11 s (64 k-points) and 16 s (294 k-points) on 4 vCPUs (Intel Xeon).", "Our DFT code, HSE06 single point (8 atoms, 128 k-points): 41 s on 16 vCPUs (Intel Xeon).", "Our DFT code, r²SCAN single point with band energies (8 atoms, 128 k-points, bands at 4 k-points): 11 s on 4 vCPUs (Intel Xeon).", "Our DFT code, r²SCAN DFPT Γ-point phonons, permittivity and Born charges with their ground state (8 atoms, 294 k-points, further k-points of its own for the field's response): 53 s on 16 vCPUs (AMD EPYC).", "pydefect, finite-size charge corrections, 20 runs: 2 to 3 s each on 4 vCPUs, summing to 45 s.", "Its runs, timed or not, include those on the perfect crystal, and the semilocal search for the defect's structures."]}}